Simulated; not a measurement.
{"title": "On β-ZrF₄(100), one Zr atom takes 1 DME", "sort": "ligand addition", "process": "A model of a step in thermal atomic layer etching. Materials and reagents are varied systematically, so this pair needn't be a known or workable etch.", "surface": "β-ZrF₄(100). The reacting atom is one of the top Zr atoms, chosen for its low coordination. It starts with 6 F as neighbours, of which 1 F is terminal.", "notation": "Each energy is that of its equation's right side less the left, so it's negative where energy is released. What isn't in square brackets is a gas. DME is 1,2-dimethoxyethane.", "series": [{"series": "On fluorides and fluorinated surfaces, a metal atom takes 1 DME", "what_changes": "the surface", "here": "β-ZrF₄(100)"}, {"series": "On β-ZrF₄(100), one Zr atom takes 1 of a neutral base", "what_changes": "the ligand", "here": "DME"}], "method": {"slab": "The slab was cut from the crystal, at r²SCAN+rVV10's lattice, as a stoichiometric and nonpolar one whose ending the learned potential PET-MAD chose. Both its sides were relaxed in r²SCAN+rVV10 before its lowest atoms were held. For this record DFT relaxed all but the 54 held atoms of the slab's 160 (Zr₃₂F₁₂₈), in a periodic cell of 12.59 by 12.59 Å at 75° (1.54 nm²) that is 32.5 Å high.", "dft": "Plane-wave PAW DFT in our DFT code, with a cutoff of 570 eV (around which the plane waves fade out), the Γ point alone, Gaussian smearing of 0.02 eV and a dipole correction. Each gas is one molecule in a box, at the same cutoff. Structures were converged on r²SCAN+rVV10's own forces, to 0.03 eV/Å unless a doubt says otherwise, by our optimiser, in which a learned potential only chooses the next point. Each energy is then a single point with a search for lower electronic states, magnetic ones included. The values in HSE06-D3(BJ), rev-vdW-DF2, RPBE and ωB97M-V are such single points on r²SCAN+rVV10's structures, and not those methods' own minima or saddles. RPBE has no dispersion term, so can put a state that dispersion binds, as it does a large adsorbed molecule, far too high.", "search": "Each changed surface was searched with the potential PET-MAD-S 1.6, learned from r²SCAN without spin, with D3(BJ) added, in 144 to 480 relaxations from random starts, short hot dynamics, ligands placed anew and hops of anions. Only forms in which every ligand is whole and bonded to the reacting atom, and no other metal atom has moved by over 1.6 Å, were counted. Those counts include a deeper search, from new starts and with more moves of anions, for the surface without its Zr atom and 4 F. For the surface with 1 DME on its Zr atom, DFT also relaxed a form that was found from another start, or on the matching slab of Hf. The vacancy was also searched without the limit on moves, which gained 0.1 eV at most. Molecules' shapes and spins were searched with the learned potential OrbMol-v2. DFT relaxed the lowest one or few of each, and its own lowest is given. A lower form may exist.", "crystal": "The bulk crystal is ZrF₄ in the space group C2/c, relaxed in r²SCAN+rVV10, with a 3×3×4 mesh of k-points."}, "known_errors": ["This sort of step hasn't been checked against measurements on surfaces.", "A search with twice the effort and another seed led DFT to a form of one of the changed surfaces over 0.1 eV lower in 11 of 46 repeated cases (by up to 1.33 eV). Those repeats were made without any deeper search. On halides, slabs with 1.5 to 2.1 times the atoms changed 12 cases' energies by 0.076 eV on average (2.1% of their mean size), and by at most 0.22. VASP, on the same structures and where it found the same total moments, changed 26 cases' energies by 0.035 eV on average (1.3% of their mean size), and by at most 0.18. A finer k-mesh changed 24 cases' energies by 0.007 eV on average (0.2% of their mean size), and by at most 0.08.", "With two or more ligands on the atom, one search alone can miss a far lower form. ", "Molecules and crystals passed our check of the changes between like cases, against measured or tabulated enthalpies, which include the vibrations that these energies lack. r²SCAN+rVV10's mean errors, with their shares of the enthalpies' mean size, were 0.17 eV (5%) for 19 sublimations of halides, 0.10 eV (9%) for 13 gaseous dimers and adducts, 0.31 eV (33%) for 9 gas reactions that each exchange two to four F for Cl (half of it from InF₃ alone) and 0.33 eV (35%) for 4 reactions that form gaseous acetylacetonates. In the first two groups its values mostly lie above the enthalpies. On r²SCAN+rVV10's structures the four shares were 4, 8, 50 and 52% in HSE06-D3(BJ); 11, 10, 39 and 46% in rev-vdW-DF2; 43, 42, 41 and 53% in RPBE; 4, 5, 35 and 24% in ωB97M-V.", "Energies are electronic ones, extrapolated to no smearing, with no zero-point, thermal or entropy terms and no spin–orbit coupling. They hold for this slab and coverage, and the slab's size wasn't varied for this case.", "These are differences between minima. No barrier was calculated, nor any decomposition of the ligands, and each gas is the one written molecule, though some would condense or form larger ones."], "values": [{"quantity": "energy to take up the last ligand", "definition": "[the starting surface] + DME → [the surface with 1 DME on its Zr atom]", "eV": {"r²SCAN+rVV10": -1.92, "HSE06-D3(BJ)": -1.49, "rev-vdW-DF2": -1.44, "ωB97M-V": -2.0}}, {"quantity": "energy for the atom to leave with its ligands", "definition": "[the surface with 1 DME on its Zr atom] → [the surface without its Zr atom and 4 F] + ZrF₄(DME)", "eV": {"r²SCAN+rVV10": 3.94, "HSE06-D3(BJ)": 3.39, "rev-vdW-DF2": 2.82, "ωB97M-V": 4.05}}, {"quantity": "energy for the atom to leave as its plain halide", "definition": "[the starting surface] → [the surface without its Zr atom and 4 F] + ZrF₄", "eV": {"r²SCAN+rVV10": 3.45, "HSE06-D3(BJ)": 3.1, "rev-vdW-DF2": 2.56, "RPBE": 0.65, "ωB97M-V": 3.49}, "agreement": "The 4 methods with dispersion agree on the sign, and span 0.93 eV, or 27% of r²SCAN+rVV10's value. RPBE, without dispersion, has the same sign as r²SCAN+rVV10."}, {"quantity": "energy of the whole removal from this site", "definition": "[the starting surface] + DME → [the surface without its Zr atom and 4 F] + ZrF₄(DME)", "eV": {"r²SCAN+rVV10": 2.02, "HSE06-D3(BJ)": 1.9, "rev-vdW-DF2": 1.38, "RPBE": 0.2, "ωB97M-V": 2.05}, "agreement": "The 4 methods with dispersion agree on the sign, and span 0.67 eV, or 33% of r²SCAN+rVV10's value. RPBE, without dispersion, has the same sign as r²SCAN+rVV10."}, {"quantity": "energy of the whole removal from the bulk crystal", "definition": "[one Zr atom's share of the bulk crystal] + DME → ZrF₄(DME)", "eV": {"r²SCAN+rVV10": 1.16, "HSE06-D3(BJ)": 1.09, "rev-vdW-DF2": 0.71, "RPBE": -0.07, "ωB97M-V": 1.18}, "agreement": "The 4 methods with dispersion agree on the sign, and span 0.47 eV, or 41% of r²SCAN+rVV10's value. RPBE, without dispersion, has the opposite sign to r²SCAN+rVV10."}], "states": {"about": "All of these are r²SCAN+rVV10's, unless a key names another method. An atom's number is its place in the cell, and a bonded neighbour is any atom within about 1.3 times the sum of the covalent radii. A slab's gap and edges are those of the whole thin slab at its k-points, surface states and underside included, so they aren't the material's own. Where a molecule has no bound empty level, its LUMO is a state of its box. The dipole is the whole cell's, and is positive where its positive end is on top. Numbers differ from state to state. Positions are those of the reacting atom, its ligands and their bonded neighbours, or of the atoms around a vacancy, with the vacuum along +z.", "each": [{"state": "the starting surface", "formula": "Zr₃₂F₁₂₈", "bonded_neighbours_Å": {"Zr25": "F143 1.87, F133 2.02, F110 2.03, F119 2.04, F124 2.05, F116 2.12"}, "bonds_that_tie_it_to_the_surface_Å": {"Zr25": [2.02, 2.03, 2.04, 2.05, 2.12]}, "bader_charges_e": {"Zr25": 2.88}, "gap_eV": {"r²SCAN+rVV10": 5.56, "HSE06-D3(BJ)": 7.06}, "band_edges_from_the_vacuum_eV": {"r²SCAN+rVV10": {"highest_filled": -10.82, "lowest_empty": -5.26}, "HSE06-D3(BJ)": {"highest_filled": -11.98, "lowest_empty": -4.92}}, "dipole_e_Å": 0.01, "positions_Å": "Zr25 15.18 11.83 17.91; F110 17.09 11.22 18.23; F116 15.98 12.85 16.23; F119 13.26 11.81 17.20; F124 15.23 10.32 16.52; F133 14.82 13.74 18.44; F143 14.66 11.03 19.52"}, {"state": "the surface with 1 DME on its Zr atom", "formula": "Zr₃₂C₄H₁₀O₂F₁₂₈", "other_starts_relaxed_by_dft_lie_higher_by_eV": [0.08, 0.09, 0.39, 0.49], "bonded_neighbours_Å": {"Zr25": "F119 2.04, F133 2.05, F110 2.08, F116 2.08, F124 2.10, F143 2.13, O161 2.24, O165 2.40"}, "bonds_that_tie_it_to_the_surface_Å": {"Zr25": [2.04, 2.05, 2.08, 2.08, 2.1, 2.13]}, "ligands'_bonds_to_metal_atoms_Å": ["DME: O161–Zr25 2.24, O165–Zr25 2.40"], "rise_from_its_starting_place_Å": -0.25, "bader_charges_e": {"Zr25": 2.89, "O161": -1.15, "O165": -1.14, "sum over the ligands": 0.2}, "gap_eV": {"r²SCAN+rVV10": 4.06, "HSE06-D3(BJ)": 5.34}, "band_edges_from_the_vacuum_eV": {"r²SCAN+rVV10": {"highest_filled": -7.74, "lowest_empty": -3.68}, "HSE06-D3(BJ)": {"highest_filled": -8.64, "lowest_empty": -3.3}}, "dipole_e_Å": 1.33, "positions_Å": "Zr25 15.37 12.11 17.65; F110 17.12 11.14 18.20; F116 16.81 13.55 17.26; F119 15.34 12.70 15.70; F124 15.40 10.30 16.59; F133 14.19 13.74 18.06; F143 13.36 11.60 17.15; O161 14.61 10.93 19.40; C162 14.18 9.55 19.46; C163 14.27 11.72 20.56; C164 15.53 12.43 20.94; O165 16.01 13.08 19.76; C166 17.20 13.84 20.04; H167 14.68 9.07 20.29; H168 13.09 9.52 19.57; H169 14.49 9.09 18.53; H170 13.46 12.40 20.29; H171 13.93 11.05 21.36; H172 15.34 13.18 21.72; H173 16.29 11.72 21.30; H174 18.02 13.17 20.30; H175 17.44 14.41 19.16; H176 16.98 14.53 20.86"}, {"state": "DME", "formula": "C₄H₁₀O₂", "bader_charges_e": {"O5": -1.12}}, {"state": "the surface without its Zr atom and 4 F", "formula": "Zr₃₁F₁₂₄", "other_starts_relaxed_by_dft_lie_higher_by_eV": [0.0, 0.06, 0.11, 0.2], "bonded_neighbours_Å": {"F121": "Zr27 1.91", "F129": "Zr24 1.89", "F109": "Zr21 1.89", "Zr24": "F139 1.89, F129 1.89, F114 2.02, F115 2.12, F140 2.15, F120 2.17", "Zr21": "F109 1.89, F137 1.89, F138 2.05, F110 2.08, F112 2.13, F124 2.15", "Zr23": "F144 1.86, F111 2.04, F113 2.07, F116 2.07, F132 2.08, F123 2.09", "Zr26": "F89 2.03, F69 2.04, F120 2.05, F91 2.05, F67 2.09, F131 2.10, F128 2.11", "F116": "Zr23 2.07, Zr7 2.21"}, "gap_eV": {"r²SCAN+rVV10": 5.34, "HSE06-D3(BJ)": 6.87}, "dipole_e_Å": -0.05, "positions_Å": "Zr21 18.72 9.60 18.00; Zr23 11.12 11.19 16.97; Zr24 13.94 15.61 17.89; Zr26 16.74 14.57 15.05; F109 17.22 10.01 19.06; F116 12.07 10.85 15.17; F121 15.20 10.43 16.27; F129 13.27 13.93 18.42"}, {"state": "ZrF₄(DME)", "formula": "ZrC₄H₁₀O₂F₄", "bonded_neighbours_Å": {"Zr1": "F3 1.92, F2 1.92, F5 1.95, F4 1.95, O10 2.39, O6 2.39"}, "bader_charges_e": {"Zr1": 2.78, "F2": -0.71, "F3": -0.71, "F4": -0.74, "F5": -0.74, "O6": -1.13, "O10": -1.13}, "homo_lumo_gap_eV": {"r²SCAN+rVV10": 6.68, "HSE06-D3(BJ)": 7.97}, "positions_Å": "Zr1 9.26 8.72 9.95; F2 9.52 9.55 11.66; F3 10.18 7.03 9.89; F4 10.51 9.80 8.91; F5 7.44 8.05 10.20; O6 7.98 10.61 9.25; C7 8.46 11.87 9.73; C8 7.80 10.61 7.83; C9 7.38 9.23 7.42; O10 8.45 8.33 7.74; C11 8.10 6.96 7.45; H12 8.56 11.78 10.80; H13 9.43 12.09 9.28; H14 7.74 12.65 9.47; H15 8.75 10.88 7.35; H16 7.03 11.33 7.56; H17 6.48 8.92 7.96; H18 7.19 9.19 6.34; H19 7.24 6.67 8.05; H20 8.97 6.36 7.72; H21 7.89 6.86 6.38"}, {"state": "ZrF₄", "formula": "ZrF₄", "bonded_neighbours_Å": {"Zr1": "F5 1.90, F3 1.90, F2 1.90, F4 1.90"}, "bader_charges_e": {"Zr1": 2.75, "F5": -0.69}}]}, "run_times": ["r²SCAN+rVV10 relaxation in our DFT code, with the learned potential PET-MAD choosing the steps, 16 runs (155 to 176 atoms): 52 to 435 s each on 16 vCPUs (AMD EPYC, Intel Xeon).", "r²SCAN+rVV10 single point in our DFT code, with a search for lower electronic states, 16 runs (155 to 176 atoms): 105 to 358 s each on 16 vCPUs (AMD EPYC, AMD EPYC 9755).", "search for low forms with the learned potential PET-MAD and D3(BJ), 3 runs (155 to 176 atoms): 2,325 to 3,396 s each on 16 vCPUs (AMD EPYC, Intel Xeon).", "search for low forms with the learned potential PET-MAD and D3(BJ), 3 runs (155 to 160 atoms): 2,904 to 3,748 s each on 32 vCPUs (AMD EPYC).", "rev-vdW-DF2 single point in our DFT code, with a search for lower electronic states, 4 runs (155 to 176 atoms): 51 to 130 s each on 16 vCPUs (AMD EPYC, Intel Xeon 6975P-C).", "RPBE single point in our DFT code, with a search for lower electronic states, 4 runs (155 to 176 atoms): 42 to 104 s each on 16 vCPUs (AMD EPYC, Intel Xeon 6975P-C).", "HSE06-D3(BJ) single point in our DFT code, with a search for lower electronic states, 2 runs (155 to 160 atoms): 21 to 23 s each on one H200.", "ωB97M-V single point in our DFT code, with a search for lower electronic states (160 atoms): 59 s on one H200.", "HSE06-D3(BJ) single point in our DFT code, with a search for lower electronic states, 2 runs (155 to 176 atoms): 22 to 29 s each on one H100.", "ωB97M-V single point in our DFT code, with a search for lower electronic states, 3 runs (155 to 176 atoms): 62 to 77 s each on one H100.", "search for a molecule's low forms with the learned potential OrbMol-v2, 3 runs (5 to 21 atoms): 13 to 53 s each on 8 vCPUs (AMD EPYC, Intel Xeon).", "r²SCAN+rVV10 relaxation of a molecule in our DFT code, with the learned potential OrbMol-v2 choosing the steps, 3 runs (5 to 21 atoms): 17 to 43 s each on 16 vCPUs (AMD EPYC).", "r²SCAN+rVV10 single point of a molecule in our DFT code, with a search for lower electronic states, 2 runs (5 to 16 atoms): 44 to 47 s each on 8 vCPUs (AMD EPYC).", "rev-vdW-DF2 single point of a molecule in our DFT code, with a search for lower electronic states, 2 runs (5 to 16 atoms): 20 to 30 s each on 8 vCPUs (AMD EPYC).", "RPBE single point of a molecule in our DFT code, with a search for lower electronic states, 2 runs (5 to 16 atoms): 12 to 15 s each on 8 vCPUs (AMD EPYC).", "HSE06-D3(BJ) single point of a molecule in our DFT code, with a search for lower electronic states, 2 runs (5 to 16 atoms): 12 to 13 s each on one H200.", "ωB97M-V single point of a molecule in our DFT code, with a search for lower electronic states, 2 runs (5 to 16 atoms): 14 to 20 s each on one H200.", "r²SCAN+rVV10 single point of a molecule in our DFT code, with a search for lower electronic states (21 atoms): 162 s on 16 vCPUs (Intel Xeon).", "rev-vdW-DF2 single point of a molecule in our DFT code, with a search for lower electronic states (21 atoms): 51 s on 16 vCPUs (AMD EPYC 9755).", "RPBE single point of a molecule in our DFT code, with a search for lower electronic states (21 atoms): 29 s on 16 vCPUs (AMD EPYC 9755).", "HSE06-D3(BJ) single point of a molecule in our DFT code, with a search for lower electronic states (21 atoms): 12 s on one H100.", "ωB97M-V single point of a molecule in our DFT code, with a search for lower electronic states (21 atoms): 32 s on one H100.", "r²SCAN+rVV10 single point of the bulk crystal in our DFT code, with a search for lower electronic states (30 atoms): 18 s on 16 vCPUs (AMD EPYC).", "rev-vdW-DF2 single point of the bulk crystal in our DFT code, with a search for lower electronic states (30 atoms): 11 s on 16 vCPUs (AMD EPYC).", "RPBE single point of the bulk crystal in our DFT code, with a search for lower electronic states (30 atoms): 10 s on 16 vCPUs (AMD EPYC).", "HSE06-D3(BJ) single point of the bulk crystal in our DFT code, with a search for lower electronic states (30 atoms): 23 s on one H200.", "ωB97M-V single point of the bulk crystal in our DFT code, with a search for lower electronic states (30 atoms): 36 s on one H200."]}